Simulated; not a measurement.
{"step": "CH3CH2CH2CH2* → CH3CH2CH2CH* + H*", "face": "Rh(111)", "about": "Part of a network of reactions for the thermal atomic layer deposition of Rh on itself. The slab was cut from the crystal at rev-vdW-DF2's lattice (a = 3.811 Å), and is 6.6 Å thick, with its lowest 50% of atoms held. In rev-vdW-DF2's tests of this slab with Cl, CO and an adatom, a finer k-mesh than the energies' moved an energy of adsorption by up to 0.01 eV (0.6%), a wider cell (where the site was the same) by 0.04 eV (2.1%), and more held layers by 0.06 eV (3.0%), where the percentages are of those energies' mean size. The clean slab has no moment in rev-vdW-DF2, but r²SCAN+rVV10 has a magnetic state that is 3 meV an atom lower, which isn't used.", "method": "Plane-wave PAW DFT in our DFT code. rev-vdW-DF2 made the structures and vibrations, from starts that learned potentials proposed, and r²SCAN+rVV10, optB88-vdW and RPBE are single points on those structures. optB88-vdW is close kin to rev-vdW-DF2, so their agreement shows little, and RPBE has no dispersion, so it binds large fragments too weakly. A star marks what is adsorbed. Each fragment is alone in its cell on a clean face, where a film that grows is crowded and rough. Energies are electronic, with no zero-point energy unless they say so. The slab is Rh64, with its lowest 32 atoms held, in a cell of 1.01 nm² by 25 Å, with a dipole correction. Its k-mesh is 2×2 shifted for structures and 3×3 shifted for energies, which are extrapolated from a Gaussian smearing of 0.2 eV. Each energy had a search for lower electronic states. rev-vdW-DF2's also tested for a magnet, and the other methods have spin only where it found one. Wavenumbers are with the slab held still, so by the reduced mass the stretch of a bond to one of its atoms is too low, by up to about half where that atom is much the lighter. Reactants and products are each at their lowest found, and apart, from runs that aren't among those timed here. Atoms count as bonded within 1.22 times the sum of their covalent radii plus 0.1 Å, and hollows of different stacking aren't told apart.", "search": "The learned potential PET-MAD began 18 scans and 40 guesses with the bonds half made, and refined the lowest, which it also tried at 24 other places. Another learned potential climbed from 32 copies of the lowest tops. DFT tried 4 of the lowest paths, and a lower one may exist. Moves between sites and conformers are taken to be faster than the step. One calculator jumped between all these structures, which is the likely cause of any warning on its trajectory's energy.", "known_errors": ["Against 15 barriers of small molecules on Ru, Rh, Ir and NiAl, derived from measurements (three are those of functionals that match molecular beams, one of them RPBE), the mean absolute error was 0.41 eV (46% of the mean size) in rev-vdW-DF2, 0.50 (55%) in r²SCAN+rVV10, 0.35 (39%) in optB88-vdW and 0.16 (18%) in RPBE. On average rev-vdW-DF2 put the 7 from the gas 0.56 eV (77%) too low, the 5 splittings on the surface 0.29 eV (31%) too low and the 3 recombinations 0.28 eV (22%) too high. In rev-vdW-DF2, 29 differences between them of over 0.2 eV (0.87 on average) were 58% off, and 86% had the right sign. So rev-vdW-DF2 missed our pass mark (0.2 eV and 25%, with differences under 50% off and 85% right in sign). RPBE met it. Trends between faces are barely tested. No measured case had a halogen, a precursor or a large ligand, or was on Mo or a silicide.", "A random 162 steps were searched again on PET-MAD alone, about three times as hard and from another seed. In rev-vdW-DF2 its top was over 0.1 eV lower (about 14% of a typical barrier) in 24, and that much higher in 11. Only 10 of the lower ones were converged saddles that lead to the products, and those were at most 0.5 eV lower.", "As a test of the program alone, VASP made r²SCAN+rVV10 single points on the same structures for 1099 steps of smaller fragments without spin. Its barriers differed from our DFT code's by a mean 0.004 eV (0.6% of their mean size), and by at most 0.03."], "outcome": "The top is a saddle that was converged on DFT's forces, with a negative curvature along its mode. DFT relaxations from its two sides gave the structures before and after it. Those could stop at 0.05 eV/Å, so either may be a shelf and no true minimum.", "top_above_the_reactants_eV": {"rev-vdW-DF2": 0.35, "r²SCAN+rVV10": 0.33, "optB88-vdW": 0.46, "RPBE": 0.31, "range": "0.15 eV, 41% of their mean size (0.13 eV without RPBE)"}, "reaction_energy_eV": {"rev-vdW-DF2": -0.3, "r²SCAN+rVV10": -0.37, "optB88-vdW": -0.14, "RPBE": -0.3, "range": "0.23 eV, 83% of their mean size (0.23 eV without RPBE)", "signs": "agree"}, "rates": {"about": "By transition-state theory, at kT/h over the highest in free energy of the top and the two sides, with no tunnelling, diffusion or count of equivalent paths. Where two fragments meet, a constant is per site, and is to be multiplied by both coverages. The adsorbate's atoms vibrate harmonically on a rigid slab, with imaginary modes and those under 50 cm⁻¹ raised to that, which understates the entropy of what is loosely bound.", "°C": [200, 300, 400], "forward": {"rev-vdW-DF2_zero_point_change_to_the_top_eV": -0.1, "rev-vdW-DF2_prefactor_over_the_top_at_300_°C_per_s": "7.9e+12", "log10_rate_constant_per_s": {"rev-vdW-DF2": [10.2, 10.7, 11.1], "r²SCAN+rVV10": [10.4, 10.9, 11.2], "optB88-vdW": [9.0, 9.7, 10.2], "RPBE": [10.6, 11.1, 11.4], "range": [1.6, 1.4, 1.2], "range_without_RPBE": [1.4, 1.2, 1.0]}}, "backward": {"rev-vdW-DF2_zero_point_change_to_the_top_eV": 0.04, "rev-vdW-DF2_prefactor_over_the_top_at_300_°C_per_s": "1.5e+13", "log10_rate_constant_per_s": {"rev-vdW-DF2": [5.9, 7.2, 8.1], "r²SCAN+rVV10": [5.3, 6.7, 7.7], "optB88-vdW": [6.3, 7.6, 8.4], "RPBE": [6.3, 7.5, 8.4], "range": [1.0, 0.9, 0.7], "range_without_RPBE": [1.0, 0.9, 0.7]}}}, "in_rev-vdW-DF2": {"apart": {"CH3CH2CH2CH2*": "C to 1 Rh", "CH3CH2CH2CH*": "C to 3 Rh; H to 1 Rh", "H*": "H to 3 Rh"}, "along_the_path": {"before": {"eV_against_the_top_on_the_structures_mesh": -0.23, "parting_C1–H3_Å": 1.17, "bonded": "C to 2 Rh; H to 1 Rh (×2)"}, "top": {"eV_against_the_top_on_the_structures_mesh": 0.0, "parting_C1–H3_Å": 1.58, "bonded": "C to 2 Rh; H to 1 Rh (×2)"}, "after": {"eV_against_the_top_on_the_structures_mesh": -0.58, "parting_C1–H3_Å": 2.96, "bonded": "C to 2 Rh; H to 3 Rh; H to 1 Rh"}}, "at_the_top": {"bonds_to_the_slab_Å": {"C1–Rh(s)": [2.08, 2.11], "H3–Rh(s)": [1.61], "H5–Rh(s)": [1.97]}, "own_bonds_Å": {"C1–C4": 1.51, "C4–H5": 1.14, "C4–C7": 1.53, "C7–C10": 1.53}, "bader_charge_e": -0.09, "bader_charges_e": {"C1": -0.21, "C4": 0.03, "C7": 0.05, "C10": 0.03}, "work_function_eV": {"clean": 5.43, "with_it": 4.67}, "d_band_centre_of_the_bonded_atoms_when_clean_eV": -1.77, "largest_move_of_a_slab_atom_Å": 0.14, "wavenumbers_cm-1": "752i 17 51 91 111 204 216 255 353 399 490 586 699 818 862 928 989 1014 1054 1064 1164 1213 1247 1258 1301 1365 1412 1426 1447 1450 1928 2465 2905 2909 2918 2936 2947 2999 3015", "structure_Å": "C1 0.00 0.00 1.73; H2 -0.68 0.61 2.36; H3 -1.08 -1.16 1.72; C4 1.11 -0.59 2.58; H5 1.96 -1.06 1.98; H6 1.61 0.24 3.11; C7 0.67 -1.68 3.56; H8 -0.10 -1.25 4.23; H9 0.18 -2.49 3.00; C10 1.84 -2.23 4.37; H11 1.50 -3.00 5.08; H12 2.58 -2.70 3.71; H13 2.34 -1.44 4.95; Rh(s) 0.54 1.19 0.11; Rh(s) -0.80 -1.12 0.14; Rh(s) 1.94 -1.15 0.01"}}, "run_times": ["a search for a fragment's poses with the learned potential PET-MAD (77 atoms): 225 s on 16 vCPUs (AMD EPYC).", "a search for a step's saddles with the learned potential PET-MAD (77 atoms): 653 s on 16 vCPUs (AMD EPYC).", "rev-vdW-DF2 search for a saddle and its ends in our DFT code, with the learned potential PET-MAD choosing the steps, 2 runs (77 atoms): 287 to 533 s each on 16 vCPUs (AMD EPYC).", "rev-vdW-DF2 relaxation of a slab in our DFT code (64 atoms): 27 s on 16 vCPUs (AMD EPYC).", "rev-vdW-DF2 single point on a slab in our DFT code, with a search for lower electronic states, 3 runs (64 to 77 atoms): 18 to 276 s each on 16 vCPUs (AMD EPYC).", "r²SCAN+rVV10 single point on a slab in our DFT code, with a search for lower electronic states, 2 runs (64 to 77 atoms): 101 to 166 s each on 16 vCPUs (AMD EPYC).", "optB88-vdW single point on a slab in our DFT code, with a search for lower electronic states, 2 runs (64 to 77 atoms): 40 to 53 s each on 16 vCPUs (AMD EPYC).", "RPBE single point on a slab in our DFT code, with a search for lower electronic states, 2 runs (64 to 77 atoms): 29 to 38 s each on 16 vCPUs (AMD EPYC).", "searches for saddles and their ends with a learned potential, and not DFT (77 atoms): 20 s on one shared H100.", "rev-vdW-DF2 force constants of an adsorbate by finite differences in our DFT code, 3 runs (77 atoms): 313 to 391 s each on 16 vCPUs (AMD EPYC)."]}